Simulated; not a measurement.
{"formula": "SrMg6Ge2", "space_group": "P4/mmm", "property": "relaxed structure and formation energy", "method": {"name": "r²SCAN", "program": "dft", "known_error": "On alloys and other crystals with few anions or none in our tests, it missed measured formation enthalpies by 0.05 eV per atom and volumes by 1.5% on average. Its competing phases and elements may have used any of our builds. Put on one zero, their energies agreed within 0.13 meV per atom in nine of ten, but about one magnetic run in fifty ended in another state."}, "notes": ["A learned potential took the relaxation's first steps, and DFT finished it. No distortion of lower symmetry was looked for, except any that an order of spins or orbitals brings, so the crystal may be unstable against one.", "The hull is built from a list of measured and predicted phases of these elements, in the same method. Most of those were relaxed by a learned potential and then loosely by DFT, which in a few left the potential's cell as it was.", "The states at the Fermi level are averaged over about 0.1 eV.", "A label such as Mg1 counts that element's sites, in the structure's order.", "The formation energy is relative to fcc Sr (ferromagnetic in r²SCAN, unlike the real metal; the moments lower that metal by about 8 meV per Sr atom), hcp Mg and diamond Ge.", "Our list of phases has no other structure of this formula, so none was compared."], "values": {"formation_energy_eV_per_atom": -0.279, "energy_above_hull_meV_per_atom": 51, "cohesive_energy_eV_per_atom": 2.48, "band_gap_eV": 0.0, "states_at_fermi_level_per_eV_per_atom": 0.3, "unenhanced_sommerfeld_coefficient_mJ_per_K2_per_mol_of_atoms": 0.7, "density_g_per_cm3": 3.02, "volume_Å3_per_atom": 23.1, "magnetic_order": "none", "dimensions_of_bonding": 3, "is_polar": false, "nearest_neighbours_Å": {"Ge–Ge": 2.64, "Mg–Ge": 2.75, "Mg–Mg": 3.16, "Sr–Ge": 3.42}, "neighbours": {"Sr": "8 Ge at 3.42 Å and 8 Mg at 3.68 Å", "Mg1": "12 Mg (4 at 3.16 and 8 at 3.20 Å) [cuboctahedron]", "Mg2": "12 Mg (4 at 3.16 and 8 at 3.20 Å) [cuboctahedron]", "Mg3": "2 Ge at 2.75 Å (109° apart), 8 Mg (4 at 3.16 and 4 at 3.20 Å) and 2 Sr at 3.68 Å", "Ge": "1 Ge at 2.64 Å, 4 Mg at 2.75 Å and 4 Sr at 3.42 Å"}, "lowest_mixture_of_other_formulas": [{"formula": "Mg2Ge", "space_group": "Fm-3m", "share_of_atoms": 0.333, "formation_energy_eV_per_atom": -0.351, "structure_is_from": "the Materials Project"}, {"formula": "SrMgGe", "space_group": "P4/nmm", "share_of_atoms": 0.333, "formation_energy_eV_per_atom": -0.64, "structure_is_by_analogy": true}, {"formula": "Mg", "share_of_atoms": 0.333}], "energy_above_that_mixture_meV_per_atom": 51}, "structure": {"cell": {"a": 4.468, "c": 10.418}, "sites": [["Sr", "1a", 0, 0, 0], ["Mg", "1b", 0, 0, 0.5], ["Mg", "1d", 0.5, 0.5, 0.5], ["Mg", "4i", 0, 0.5, 0.2803], ["Ge", "2h", 0.5, 0.5, 0.1269]], "relaxed_in": "r²SCAN", "before_relaxation": {"source": "a calculated one from the Alexandria database", "space_group": "P4/mmm", "cell": {"a": 4.465, "c": 10.563}, "sites": [["Sr", "1a", 0, 0, 0], ["Mg", "1b", 0, 0, 0.5], ["Mg", "1d", 0.5, 0.5, 0.5], ["Mg", "4i", 0, 0.5, 0.2823], ["Ge", "2h", 0.5, 0.5, 0.1239]]}}, "notes_on_the_results": {"notes": ["The relaxed crystal is itself among the listed phases, one from Alexandria.", "No moments survive from a start with parallel spins."]}, "run_times": {"relaxation_and_ground_state": ["The learned potential PET-MAD, first guess at the structure, which DFT may not use (9 atoms): 11 s on 4 vCPUs (AMD EPYC).", "r²SCAN single point, 4 runs (9 atoms): from 7 s (192 k-points, light settings) to 14 s (432 k-points) on 4 vCPUs (AMD EPYC), summing to 46 s.", "r²SCAN relaxation (9 atoms, 196 k-points, 6 steps): 18 s on 4 vCPUs (AMD EPYC).", "r²SCAN relaxation (9 atoms, 432 k-points, 4 steps): 10 s on 16 vCPUs (AMD EPYC).", "r²SCAN single point with band energies (9 atoms, 256 k-points, bands at 121 k-points): 9 s on 16 vCPUs (AMD EPYC).", "Together these used 10 vCPU-minutes."]}}